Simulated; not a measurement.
{"material": "amorphous Si₃N₄ on InAs", "family": "amorphous insulators on silicon, germanium and other cubic channels", "design": {"channel": "InAs", "host": "Si", "guest": null, "share": 0.1, "nitrogen": 1}, "what": "one periodic stack of amorphous Si₃N₄ and InAs(001), with two interfaces", "formula": "In48As40N124Si87", "method": "A stack is periodic, with two abrupt interfaces on InAs(001), and has no native oxide, interlayer, hydrogen or fixed charge. Both of the channel's faces end in In. The insulator has just enough extra anions to take the electrons of the faces' cut bonds. The insulator was melted and quenched between the faces by the learned potential PET-MAD, with every mass set to 25 u, under restraints that keep the channel whole, its back bonds free of anions, the anions apart and the film unpolarised. Then r²SCAN relaxed it for up to about eight steps at one k-point, with the channel's inner planes held, and lined up the two sides by the potentials at their atoms. The insulator's edges are medians over 4 cells of the glass alone, which PET-MAD quenched and r²SCAN relaxed. They are from PBE0 with 1/ε∞ of exact exchange, in one snapshot of PET-MAD's zero-point and 300 K vibrations. The channel's edges are HSE06's at r²SCAN's lattice, with the valence edge raised as spin–orbit coupling raises r²SCAN's. The code is our DFT code, but for the channel's lattice and spin–orbit shift and the glass's ε∞, which are VASP's.", "check_against_measurements": {"summary": "This method failed its check, against internal photoemission from one group on 12 channels and photoemission from seven groups on silicon. Between channels, a change in the insulator's conduction edge over the channel's valence edge was 0.68 eV off (root mean square), where 0.5 was allowed and predicting no change gives 0.70. A change of insulator was 0.69 eV off for electrons, against 0.64, and 0.87 for holes, against 0.92. Without silica, both were about twice as far off as predicting no change. Against internal photoemission, the conduction edges of insulators other than silica lay 0.5 eV too low on silicon, on average, and 0.5 eV too high on germanium. Barriers for holes were 0.7 eV too high on average, and Al₂O₃'s and HfO₂'s on silicon 0.9 to 2.3 eV too high. Nine of the alloy channels weren't compared, SiGe among them. The channel's gap, which the barrier for electrons subtracts, is unchecked, as are the density, the permittivity and the bonds.", "properties": {}}, "caveats": ["The potential feels no long-range field, and it sets where the ions near the interface end up, and so the interface's dipole. Melting eight pairs again in r²SCAN moved their mean barriers by up to 0.7 eV, and the standard errors leave that out.", "A stack has a gap if r²SCAN gives it over 0.3 eV at its one k-point. The others are averaged in, and the mean is unsound if they are the majority.", "By our own rule, a cell is partly crystallised if its cations' strongest Bragg peak is over half a perfect crystal's. Glassy ones have 0.15 to 0.4 of it, and some lie between.", "The hybrid's gaps of these glasses can miss those of real films by about 2 eV either way. Silica's is 9.9 eV against a measured 8.9 (Afanas'ev and Stesmans, 2000)."], "this_stack": {"electron_barrier_ev": 3.129, "hole_barrier_ev": 1.289, "r2scan_gap_at_one_k_point_ev": 0.054}, "mean_of_all_stacks": {"electron_barrier_ev": 3.179, "hole_barrier_ev": 1.24, "percent_with_a_gap": 50.0}, "partly_crystallised": false, "strongest_bragg_peak_of_the_cations": 0.215, "mean_atom_of_the_channel_faces": {"bonds_to_insulator_anions": 2.0, "bonds_to_insulator_cations": 0.312, "bonds_along_the_face": 0.125, "share_with_under_four_bonds": 0.312}, "largest_force_left_ev_angstrom": 0.069, "quench_ps": 13.8, "structure_from_learned_potential": {"lattice_angstrom": [[12.219, 0.0, 0.0], [0.0, 12.219, 0.0], [0.0, 0.0, 34.253]], "sites_fractional": [["In", 0.9971, 0.0239, 0.4402], ["In", 0.1451, 0.1392, 0.4869], ["In", 0.9871, 0.4832, 0.427], ["In", 0.2313, 0.785, 0.4426], ["In", 0.5142, 0.0104, 0.4179], ["In", 0.7689, 0.3055, 0.4664], ["In", 0.463, 0.4882, 0.4442], ["In", 0.6472, 0.7322, 0.4575], ["As", 0.1398, 0.3548, 0.402], ["As", 0.3594, 0.1444, 0.4039], ["As", 0.1142, 0.8938, 0.394], ["As", 0.3544, 0.6294, 0.3984], ["As", 0.6243, 0.3778, 0.4103], ["As", 0.8539, 0.1497, 0.4063], ["As", 0.6304, 0.8488, 0.3926], ["As", 0.8533, 0.6403, 0.407], ["In", 0.9994, 0.2513, 0.3578], ["In", 0.2595, 0.0119, 0.3552], ["In", 0.9909, 0.7447, 0.3579], ["In", 0.2408, 0.4909, 0.356], ["In", 0.4983, 0.2498, 0.3586], ["In", 0.7614, 0.008, 0.3571], ["In", 0.4859, 0.7351, 0.3531], ["In", 0.7485, 0.5023, 0.3595], ["As", 0.125, 0.125, 0.3121], ["As", 0.375, 0.375, 0.3121], ["As", 0.125, 0.625, 0.3121], ["As", 0.375, 0.875, 0.3121], ["As", 0.625, 0.125, 0.3121], ["As", 0.875, 0.375, 0.3121], ["As", 0.625, 0.625, 0.3121], ["As", 0.875, 0.875, 0.3121], ["In", 0.0, 0.0, 0.2675], ["In", 0.25, 0.25, 0.2675], ["In", 0.0, 0.5, 0.2675], ["In", 0.25, 0.75, 0.2675], ["In", 0.5, 0.0, 0.2675], ["In", 0.75, 0.25, 0.2675], ["In", 0.5, 0.5, 0.2675], ["In", 0.75, 0.75, 0.2675], ["As", 0.125, 0.375, 0.223], ["As", 0.375, 0.125, 0.223], ["As", 0.125, 0.875, 0.223], ["As", 0.375, 0.625, 0.223], ["As", 0.625, 0.375, 0.223], ["As", 0.875, 0.125, 0.223], ["As", 0.625, 0.875, 0.223], ["As", 0.875, 0.625, 0.223], ["In", 0.0, 0.25, 0.1784], ["In", 0.25, 0.0, 0.1784], ["In", 0.0, 0.75, 0.1784], ["In", 0.25, 0.5, 0.1784], ["In", 0.5, 0.25, 0.1784], ["In", 0.75, 0.0, 0.1784], ["In", 0.5, 0.75, 0.1784], ["In", 0.75, 0.5, 0.1784], ["As", 0.125, 0.125, 0.1338], ["As", 0.375, 0.375, 0.1338], ["As", 0.125, 0.625, 0.1338], ["As", 0.375, 0.875, 0.1338], ["As", 0.625, 0.125, 0.1338], ["As", 0.875, 0.375, 0.1338], ["As", 0.625, 0.625, 0.1338], ["As", 0.875, 0.875, 0.1338], ["In", 0.0101, 0.9949, 0.0891], ["In", 0.2538, 0.2484, 0.0874], ["In", 0.0118, 0.4868, 0.0895], ["In", 0.2527, 0.7459, 0.0861], ["In", 0.5038, 0.9983, 0.0899], ["In", 0.7575, 0.2413, 0.0901], ["In", 0.5029, 0.4986, 0.0894], ["In", 0.7558, 0.746, 0.0883], ["As", 0.1392, 0.3779, 0.0398], ["As", 0.4036, 0.1377, 0.0423], ["As", 0.1671, 0.9105, 0.0433], ["As", 0.3777, 0.6113, 0.0395], ["As", 0.6357, 0.3752, 0.0459], ["As", 0.8782, 0.1118, 0.0462], ["As", 0.6404, 0.8831, 0.0436], ["As", 0.8871, 0.6073, 0.0413], ["In", 0.0187, 0.227, 0.0037], ["In", 0.3313, 0.0024, 0.9898], ["In", 0.0214, 0.6949, 0.9911], ["In", 0.2399, 0.5268, 0.9848], ["In", 0.5481, 0.2415, 0.9959], ["In", 0.7452, 0.0232, 0.9916], ["In", 0.5036, 0.7573, 0.0084], ["In", 0.8015, 0.4353, 0.0037], ["N", 0.6846, 0.9616, 0.9338], ["N", 0.9817, 0.1253, 0.8159], ["Si", 0.3389, 0.7885, 0.7134], ["N", 0.1844, 0.6873, 0.9687], ["N", 0.47, 0.2715, 0.943], ["Si", 0.2012, 0.3282, 0.8283], ["Si", 0.2101, 0.0281, 0.9081], ["Si", 0.1972, 0.1724, 0.61], ["N", 0.4935, 0.3614, 0.6588], ["Si", 0.486, 0.9326, 0.5848], ["N", 0.1563, 0.9664, 0.8092], ["Si", 0.5296, 0.6958, 0.6158], ["Si", 0.7023, 0.5522, 0.5925], ["Si", 0.4058, 0.4521, 0.8421], ["N", 0.6632, 0.3798, 0.7588], ["Si", 0.1694, 0.9778, 0.582], ["N", 0.3948, 0.5924, 0.7675], ["N", 0.9317, 0.6748, 0.9343], ["Si", 0.7895, 0.151, 0.5436], ["N", 0.5728, 0.6929, 0.8927], ["N", 0.2978, 0.4174, 0.8124], ["N", 0.1939, 0.418, 0.941], ["Si", 0.3892, 0.3741, 0.5307], ["N", 0.2637, 0.2564, 0.693], ["Si", 0.4581, 0.7669, 0.9092], ["N", 0.8236, 0.2794, 0.898], ["N", 0.9885, 0.8614, 0.9697], ["N", 0.0679, 0.358, 0.6827], ["N", 0.7078, 0.6096, 0.7633], ["N", 0.2848, 0.4435, 0.6625], ["N", 0.5364, 0.0027, 0.4777], ["N", 0.0693, 0.801, 0.7651], ["N", 0.4845, 0.7655, 0.721], ["Si", 0.7962, 0.9977, 0.9064], ["N", 0.9133, 0.1719, 0.5572], ["Si", 0.0444, 0.4425, 0.7683], ["Si", 0.609, 0.0315, 0.6521], ["N", 0.1619, 0.6622, 0.5523], ["N", 0.0931, 0.7941, 0.9001], ["Si", 0.1867, 0.2839, 0.9194], ["Si", 0.0118, 0.1075, 0.9277], ["Si", 0.2312, 0.1419, 0.7222], ["N", 0.4178, 0.0579, 0.5796], ["N", 0.2806, 0.8329, 0.7534], ["Si", 0.4144, 0.1572, 0.923], ["Si", 0.3313, 0.1056, 0.5413], ["Si", 0.0159, 0.2665, 0.5603], ["N", 0.913, 0.3943, 0.4724], ["Si", 0.2601, 0.0528, 0.8242], ["Si", 0.6324, 0.3376, 0.5565], ["N", 0.2707, 0.6212, 0.4837], ["N", 0.8722, 0.0887, 0.9363], ["Si", 0.1964, 0.3866, 0.6975], ["N", 0.7517, 0.0555, 0.6463], ["Si", 0.0148, 0.3981, 0.5064], ["N", 0.1789, 0.3521, 0.8756], ["Si", 0.9997, 0.7735, 0.6544], ["N", 0.895, 0.4047, 0.6284], ["Si", 0.3192, 0.46, 0.7646], ["Si", 0.0718, 0.9014, 0.7268], ["Si", 0.5313, 0.3687, 0.778], ["N", 0.8972, 0.7921, 0.5382], ["Si", 0.4977, 0.0794, 0.7103], ["N", 0.0801, 0.3475, 0.8039], ["N", 0.602, 0.6358, 0.5755], ["N", 0.4454, 0.8082, 0.6076], ["Si", 0.3306, 0.5749, 0.6549], ["Si", 0.5487, 0.4936, 0.6607], ["Si", 0.4184, 0.9399, 0.4979], ["N", 0.8732, 0.877, 0.8962], ["Si", 0.1917, 0.9471, 0.668], ["N", 0.7684, 0.196, 0.725], ["N", 0.2913, 0.9914, 0.8704], ["N", 0.1693, 0.0383, 0.6293], ["N", 0.3977, 0.0319, 0.8105], ["N", 0.5118, 0.8877, 0.8777], ["N", 0.8848, 0.3221, 0.9665], ["Si", 0.9969, 0.3108, 0.6436], ["N", 0.7228, 0.2803, 0.6527], ["N", 0.3152, 0.0309, 0.5015], ["N", 0.9311, 0.9384, 0.4883], ["N", 0.5401, 0.958, 0.6867], ["N", 0.9358, 0.3424, 0.7487], ["Si", 0.0938, 0.944, 0.9808], ["N", 0.4915, 0.8237, 0.9527], ["Si", 0.8916, 0.5703, 0.9081], ["Si", 0.8784, 0.9242, 0.7761], ["N", 0.1063, 0.5048, 0.4923], ["Si", 0.8243, 0.8961, 0.5158], ["N", 0.2129, 0.9238, 0.9472], ["Si", 0.6055, 0.7789, 0.8542], ["N", 0.0905, 0.2801, 0.5173], ["Si", 0.2805, 0.5971, 0.5699], ["N", 0.6042, 0.9693, 0.6077], ["Si", 0.207, 0.778, 0.9317], ["Si", 0.4544, 0.6261, 0.7239], ["Si", 0.7376, 0.2225, 0.8616], ["Si", 0.7087, 0.1329, 0.7655], ["Si", 0.8802, 0.7381, 0.5835], ["N", 0.7813, 0.0192, 0.781], ["Si", 0.4994, 0.2454, 0.852], ["Si", 0.6383, 0.5714, 0.9039], ["N", 0.1618, 0.5904, 0.8752], ["N", 0.561, 0.5447, 0.707], ["N", 0.5231, 0.6267, 0.4887], ["N", 0.0109, 0.7462, 0.6071], ["N", 0.492, 0.2444, 0.8025], ["N", 0.5238, 0.4708, 0.8141], ["Si", 0.3904, 0.6912, 0.4989], ["N", 0.0768, 0.0795, 0.9713], ["Si", 0.4282, 0.002, 0.8594], ["N", 0.6186, 0.2831, 0.8745], ["Si", 0.0759, 0.2093, 0.7926], ["N", 0.5671, 0.4797, 0.9268], ["Si", 0.7754, 0.4115, 0.6577], ["Si", 0.4379, 0.1981, 0.5885], ["N", 0.0807, 0.2579, 0.6064], ["Si", 0.4545, 0.1252, 0.7783], ["Si", 0.9393, 0.3378, 0.9179], ["N", 0.0872, 0.8973, 0.551], ["N", 0.707, 0.8526, 0.4962], ["N", 1.0, 0.5692, 0.774], ["Si", 0.8397, 0.0909, 0.8202], ["Si", 0.1376, 0.6449, 0.5032], ["N", 0.3511, 0.4007, 0.4821], ["N", 0.4642, 0.5798, 0.6352], ["N", 0.54, 0.1471, 0.6663], ["N", 0.4647, 0.128, 0.8763], ["N", 0.2278, 0.854, 0.596], ["Si", 0.797, 0.1742, 0.6747], ["N", 0.4523, 0.0367, 0.9453], ["N", 0.835, 0.6031, 0.5877], ["N", 0.9315, 0.9291, 0.7289], ["N", 0.7401, 0.785, 0.8368], ["N", 0.9281, 0.9313, 0.8239], ["Si", 0.7425, 0.9689, 0.6021], ["Si", 0.8718, 0.8219, 0.8502], ["N", 0.2059, 0.1838, 0.817], ["Si", 0.2818, 0.6613, 0.8613], ["N", 0.9695, 0.4046, 0.5541], ["N", 0.6762, 0.4986, 0.6382], ["N", 0.5064, 0.8969, 0.5376], ["Si", 0.3165, 0.7898, 0.6256], ["Si", 0.9665, 0.8076, 0.9248], ["N", 0.7973, 0.8362, 0.6096], ["N", 0.1043, 0.1944, 0.7429], ["Si", 0.7535, 0.7827, 0.6553], ["Si", 0.7988, 0.2172, 0.9449], ["N", 0.3347, 0.6483, 0.6966], ["Si", 0.2493, 0.4834, 0.4985], ["N", 0.5667, 0.7202, 0.8104], ["Si", 0.1922, 0.8293, 0.7899], ["N", 0.1678, 0.0112, 0.7114], ["N", 0.0852, 0.8514, 0.6779], ["Si", 0.7076, 0.7131, 0.7923], ["N", 0.7789, 0.4448, 0.7054], ["Si", 0.5868, 0.2648, 0.6447], ["Si", 0.6159, 0.9448, 0.5121], ["N", 0.6939, 0.1818, 0.9722], ["N", 0.5677, 0.2537, 0.5937], ["N", 0.4243, 0.385, 0.7457], ["Si", 0.092, 0.7102, 0.8598], ["N", 0.7752, 0.077, 0.8652], ["N", 0.722, 0.8425, 0.7003], ["N", 0.3734, 0.8173, 0.4788], ["N", 0.6202, 0.7448, 0.6504], ["N", 0.5228, 0.4284, 0.54], ["Si", 0.5211, 0.5764, 0.5394], ["N", 0.8824, 0.7401, 0.6767], ["N", 0.3226, 0.7379, 0.9029], ["N", 0.329, 0.235, 0.6194], ["N", 0.7568, 0.2068, 0.8093], ["N", 0.9847, 0.4649, 0.9036], ["N", 0.8422, 0.7783, 0.769], ["Si", 0.5813, 0.8251, 0.694], ["Si", 0.9796, 0.6975, 0.784], ["N", 0.4269, 0.352, 0.8745], ["Si", 0.044, 0.0108, 0.8372], ["N", 0.2019, 0.107, 0.5627], ["N", 0.2658, 0.1615, 0.9234], ["Si", 0.0059, 0.2646, 0.7148], ["Si", 0.1328, 0.4706, 0.8983], ["Si", 0.6765, 0.5067, 0.7345], ["N", 0.698, 0.2417, 0.5244], ["N", 0.1884, 0.4479, 0.7422], ["N", 0.282, 0.4642, 0.549], ["Si", 0.8461, 0.8155, 0.719], ["N", 0.2714, 0.6508, 0.6181], ["N", 0.7333, 0.4334, 0.5671], ["N", 0.0763, 0.0383, 0.8883], ["N", 0.9665, 0.7185, 0.8369], ["Si", 0.8722, 0.4578, 0.5821], ["N", 0.3744, 0.1109, 0.7352], ["Si", 0.7915, 0.3362, 0.7397], ["Si", 0.3549, 0.3189, 0.6599], ["N", 0.7506, 0.0061, 0.5472], ["N", 0.3888, 0.2374, 0.5425], ["Si", 0.1238, 0.7779, 0.5771], ["Si", 0.5317, 0.3576, 0.91], ["Si", 0.4811, 0.6062, 0.8072], ["N", 0.3941, 0.5933, 0.8481], ["N", 0.082, 0.7564, 0.4836], ["N", 0.9326, 0.212, 0.6738], ["N", 0.2038, 0.7418, 0.8298], ["N", 0.0466, 0.2452, 0.9236], ["Si", 0.5491, 0.9421, 0.9326], ["N", 0.3989, 0.6458, 0.5466], ["N", 0.5746, 0.0987, 0.7529], ["Si", 0.013, 0.8475, 0.5124], ["N", 0.7672, 0.5578, 0.8931], ["N", 0.3033, 0.8575, 0.6695]]}, "structure_after_r2scan": {"lattice_angstrom": [[12.219, 0.0, 0.0], [0.0, 12.219, 0.0], [0.0, 0.0, 34.253]], "sites_fractional": [["In", 0.9936, 0.0261, 0.4427], ["In", 0.1325, 0.1344, 0.4941], ["In", 0.9862, 0.486, 0.43], ["In", 0.2263, 0.7867, 0.4447], ["In", 0.515, 0.0111, 0.4206], ["In", 0.7624, 0.3092, 0.4684], ["In", 0.4569, 0.4895, 0.4467], ["In", 0.6367, 0.7334, 0.4603], ["As", 0.1367, 0.3573, 0.4034], ["As", 0.3607, 0.1432, 0.4047], ["As", 0.1116, 0.8963, 0.3955], ["As", 0.351, 0.6305, 0.4001], ["As", 0.6202, 0.3812, 0.4116], ["As", 0.8514, 0.15, 0.407], ["As", 0.6288, 0.849, 0.3943], ["As", 0.8547, 0.6416, 0.4078], ["In", 0.9989, 0.2513, 0.3588], ["In", 0.2592, 0.0113, 0.356], ["In", 0.9924, 0.7452, 0.3586], ["In", 0.2395, 0.4905, 0.3567], ["In", 0.4983, 0.25, 0.3592], ["In", 0.7605, 0.0073, 0.3581], ["In", 0.4846, 0.7345, 0.3543], ["In", 0.7493, 0.5034, 0.3605], ["As", 0.125, 0.125, 0.3121], ["As", 0.375, 0.375, 0.3121], ["As", 0.125, 0.625, 0.3121], ["As", 0.375, 0.875, 0.3121], ["As", 0.625, 0.125, 0.3121], ["As", 0.875, 0.375, 0.3121], ["As", 0.625, 0.625, 0.3121], ["As", 0.875, 0.875, 0.3121], ["In", 0.0, 0.0, 0.2675], ["In", 0.25, 0.25, 0.2675], ["In", 0.0, 0.5, 0.2675], ["In", 0.25, 0.75, 0.2675], ["In", 0.5, 0.0, 0.2675], ["In", 0.75, 0.25, 0.2675], ["In", 0.5, 0.5, 0.2675], ["In", 0.75, 0.75, 0.2675], ["As", 0.125, 0.375, 0.223], ["As", 0.375, 0.125, 0.223], ["As", 0.125, 0.875, 0.223], ["As", 0.375, 0.625, 0.223], ["As", 0.625, 0.375, 0.223], ["As", 0.875, 0.125, 0.223], ["As", 0.625, 0.875, 0.223], ["As", 0.875, 0.625, 0.223], ["In", 0.0, 0.25, 0.1784], ["In", 0.25, 0.0, 0.1784], ["In", 0.0, 0.75, 0.1784], ["In", 0.25, 0.5, 0.1784], ["In", 0.5, 0.25, 0.1784], ["In", 0.75, 0.0, 0.1784], ["In", 0.5, 0.75, 0.1784], ["In", 0.75, 0.5, 0.1784], ["As", 0.125, 0.125, 0.1338], ["As", 0.375, 0.375, 0.1338], ["As", 0.125, 0.625, 0.1338], ["As", 0.375, 0.875, 0.1338], ["As", 0.625, 0.125, 0.1338], ["As", 0.875, 0.375, 0.1338], ["As", 0.625, 0.625, 0.1338], ["As", 0.875, 0.875, 0.1338], ["In", 0.0078, 0.9959, 0.0895], ["In", 0.2527, 0.2483, 0.0878], ["In", 0.011, 0.487, 0.0896], ["In", 0.2525, 0.7458, 0.0862], ["In", 0.5033, 0.9981, 0.0899], ["In", 0.7546, 0.2441, 0.0903], ["In", 0.5002, 0.5012, 0.0899], ["In", 0.757, 0.7445, 0.0886], ["As", 0.1386, 0.3783, 0.0403], ["As", 0.3985, 0.136, 0.0437], ["As", 0.1629, 0.9094, 0.0445], ["As", 0.3748, 0.6117, 0.0397], ["As", 0.631, 0.3779, 0.0473], ["As", 0.8756, 0.1141, 0.0473], ["As", 0.642, 0.8829, 0.0444], ["As", 0.8845, 0.6085, 0.0426], ["In", 0.0123, 0.2321, 0.0047], ["In", 0.3291, 0.9969, 0.9912], ["In", 0.019, 0.7014, 0.9944], ["In", 0.2338, 0.53, 0.986], ["In", 0.5422, 0.2418, 0.9981], ["In", 0.7419, 0.0242, 0.9935], ["In", 0.5036, 0.7573, 0.0094], ["In", 0.7914, 0.4418, 0.004], ["N", 0.6778, 0.9644, 0.9363], ["N", 0.9729, 0.1301, 0.8184], ["Si", 0.3312, 0.7906, 0.7158], ["N", 0.1816, 0.6931, 0.9719], ["N", 0.4635, 0.2767, 0.9459], ["Si", 0.1924, 0.3311, 0.8305], ["Si", 0.203, 0.0329, 0.9101], ["Si", 0.1876, 0.1746, 0.6122], ["N", 0.4841, 0.3632, 0.6615], ["Si", 0.4767, 0.9346, 0.5877], ["N", 0.1486, 0.9698, 0.8119], ["Si", 0.5202, 0.6982, 0.6182], ["Si", 0.6926, 0.5541, 0.5953], ["Si", 0.3974, 0.4566, 0.8449], ["N", 0.6584, 0.3857, 0.763], ["Si", 0.1596, 0.9792, 0.5845], ["N", 0.3891, 0.5928, 0.77], ["N", 0.925, 0.6774, 0.9381], ["Si", 0.7798, 0.1528, 0.5459], ["N", 0.5649, 0.6978, 0.8955], ["N", 0.2899, 0.4207, 0.8152], ["N", 0.1861, 0.4218, 0.9429], ["Si", 0.3808, 0.3749, 0.533], ["N", 0.2563, 0.261, 0.6962], ["Si", 0.4495, 0.772, 0.9114], ["N", 0.8158, 0.2824, 0.9008], ["N", 0.9816, 0.8655, 0.9725], ["N", 0.0595, 0.3618, 0.6853], ["N", 0.6933, 0.6154, 0.7653], ["N", 0.2768, 0.4468, 0.6656], ["N", 0.5309, 0.0026, 0.4805], ["N", 0.0618, 0.8073, 0.7674], ["N", 0.4763, 0.767, 0.7234], ["Si", 0.7891, 0.001, 0.9088], ["N", 0.9027, 0.1733, 0.5611], ["Si", 0.035, 0.4462, 0.7707], ["Si", 0.6005, 0.0338, 0.6547], ["N", 0.1536, 0.6641, 0.5545], ["N", 0.0842, 0.7962, 0.9031], ["Si", 0.1792, 0.2879, 0.9215], ["Si", 0.0046, 0.1113, 0.9298], ["Si", 0.2223, 0.1452, 0.7244], ["N", 0.4081, 0.0597, 0.583], ["N", 0.2788, 0.8321, 0.7578], ["Si", 0.4073, 0.1625, 0.9257], ["Si", 0.3242, 0.106, 0.5439], ["Si", 0.0047, 0.2692, 0.5633], ["N", 0.9062, 0.3979, 0.4747], ["Si", 0.2521, 0.0568, 0.8263], ["Si", 0.6233, 0.3393, 0.5588], ["N", 0.2632, 0.6221, 0.4864], ["N", 0.8652, 0.0915, 0.9391], ["Si", 0.1879, 0.39, 0.6999], ["N", 0.7429, 0.0579, 0.6489], ["Si", 0.0068, 0.4, 0.5092], ["N", 0.1701, 0.3552, 0.8777], ["Si", 0.9896, 0.7771, 0.6561], ["N", 0.8861, 0.4076, 0.631], ["Si", 0.3078, 0.4655, 0.7678], ["Si", 0.059, 0.9067, 0.7283], ["Si", 0.5286, 0.3748, 0.7821], ["N", 0.8896, 0.7943, 0.5408], ["Si", 0.4903, 0.0832, 0.7127], ["N", 0.0721, 0.3514, 0.8062], ["N", 0.592, 0.637, 0.5785], ["N", 0.4356, 0.8107, 0.6107], ["Si", 0.3211, 0.5782, 0.6574], ["Si", 0.5389, 0.4947, 0.6627], ["Si", 0.4126, 0.9405, 0.5004], ["N", 0.8657, 0.8804, 0.899], ["Si", 0.182, 0.949, 0.6703], ["N", 0.761, 0.2003, 0.7279], ["N", 0.2845, 0.9967, 0.8727], ["N", 0.161, 0.0408, 0.6317], ["N", 0.3901, 0.0385, 0.813], ["N", 0.5045, 0.8933, 0.8805], ["N", 0.8781, 0.3256, 0.969], ["Si", 0.9879, 0.3146, 0.6461], ["N", 0.7134, 0.2833, 0.6557], ["N", 0.3086, 0.0302, 0.5046], ["N", 0.9215, 0.9394, 0.4902], ["N", 0.5313, 0.9611, 0.6899], ["N", 0.9278, 0.3465, 0.7514], ["Si", 0.088, 0.9485, 0.982], ["N", 0.4815, 0.83, 0.955], ["Si", 0.885, 0.575, 0.9107], ["Si", 0.8685, 0.9276, 0.7785], ["N", 0.0984, 0.5062, 0.4947], ["Si", 0.8157, 0.8955, 0.5176], ["N", 0.206, 0.9271, 0.9489], ["Si", 0.5978, 0.7839, 0.8569], ["N", 0.0794, 0.2816, 0.5206], ["Si", 0.2711, 0.5982, 0.5722], ["N", 0.5952, 0.9708, 0.6105], ["Si", 0.1997, 0.7819, 0.9337], ["Si", 0.4467, 0.6281, 0.7257], ["Si", 0.7298, 0.2266, 0.864], ["Si", 0.7011, 0.1371, 0.768], ["Si", 0.8709, 0.7402, 0.5858], ["N", 0.7715, 0.0223, 0.7837], ["Si", 0.4915, 0.2511, 0.8547], ["Si", 0.6315, 0.5764, 0.9063], ["N", 0.154, 0.5947, 0.8779], ["N", 0.5503, 0.5428, 0.7098], ["N", 0.5148, 0.6259, 0.4918], ["N", 0.0014, 0.748, 0.6092], ["N", 0.4829, 0.251, 0.805], ["N", 0.5171, 0.4759, 0.8179], ["Si", 0.3829, 0.6915, 0.5016], ["N", 0.07, 0.0835, 0.9735], ["Si", 0.4205, 0.0087, 0.8616], ["N", 0.6111, 0.288, 0.8773], ["Si", 0.0666, 0.2135, 0.7946], ["N", 0.5642, 0.4834, 0.9303], ["Si", 0.7664, 0.4141, 0.66], ["Si", 0.4288, 0.2002, 0.5911], ["N", 0.0713, 0.2605, 0.6091], ["Si", 0.4464, 0.1308, 0.7805], ["Si", 0.9313, 0.3417, 0.9201], ["N", 0.0798, 0.8989, 0.553], ["N", 0.6975, 0.8504, 0.4998], ["N", 0.9928, 0.574, 0.777], ["Si", 0.8311, 0.0927, 0.8229], ["Si", 0.1303, 0.6471, 0.5053], ["N", 0.3441, 0.4018, 0.4845], ["N", 0.4547, 0.5827, 0.6383], ["N", 0.5323, 0.1497, 0.669], ["N", 0.4573, 0.1336, 0.879], ["N", 0.2162, 0.8561, 0.5994], ["Si", 0.7879, 0.1773, 0.6771], ["N", 0.4476, 0.0427, 0.9482], ["N", 0.8254, 0.6057, 0.5907], ["N", 0.9201, 0.9326, 0.7313], ["N", 0.732, 0.7907, 0.8394], ["N", 0.9186, 0.9373, 0.8264], ["Si", 0.7329, 0.9705, 0.6043], ["Si", 0.8641, 0.8269, 0.8528], ["N", 0.1968, 0.1875, 0.8193], ["Si", 0.2732, 0.6657, 0.8635], ["N", 0.96, 0.4078, 0.5567], ["N", 0.6667, 0.5015, 0.6411], ["N", 0.4983, 0.899, 0.5407], ["Si", 0.3065, 0.7915, 0.6282], ["Si", 0.9582, 0.8103, 0.9277], ["N", 0.7893, 0.8392, 0.6124], ["N", 0.0953, 0.1975, 0.7451], ["Si", 0.744, 0.7854, 0.6576], ["Si", 0.7922, 0.2196, 0.9474], ["N", 0.3252, 0.6499, 0.6997], ["Si", 0.2417, 0.4843, 0.5006], ["N", 0.559, 0.7243, 0.8135], ["Si", 0.1841, 0.8338, 0.7925], ["N", 0.1602, 0.0118, 0.7147], ["N", 0.0737, 0.856, 0.6801], ["Si", 0.7002, 0.7177, 0.7948], ["N", 0.7699, 0.4473, 0.7079], ["Si", 0.578, 0.2674, 0.6469], ["Si", 0.6093, 0.9456, 0.5157], ["N", 0.6898, 0.1841, 0.9761], ["N", 0.5587, 0.2557, 0.5963], ["N", 0.4191, 0.3949, 0.7494], ["Si", 0.0832, 0.7145, 0.8623], ["N", 0.7673, 0.0812, 0.8682], ["N", 0.712, 0.8438, 0.7033], ["N", 0.3666, 0.8176, 0.4817], ["N", 0.6108, 0.7479, 0.653], ["N", 0.5133, 0.4296, 0.5433], ["Si", 0.5118, 0.5772, 0.5422], ["N", 0.8733, 0.7437, 0.6793], ["N", 0.3146, 0.7422, 0.9051], ["N", 0.3191, 0.2366, 0.6221], ["N", 0.7465, 0.2087, 0.8123], ["N", 0.977, 0.4688, 0.906], ["N", 0.8344, 0.7807, 0.7717], ["Si", 0.5722, 0.8279, 0.6961], ["Si", 0.9715, 0.7031, 0.7863], ["N", 0.4193, 0.3578, 0.8777], ["Si", 0.0361, 0.0161, 0.8392], ["N", 0.1929, 0.108, 0.5649], ["N", 0.2587, 0.1661, 0.9262], ["Si", 0.9971, 0.2684, 0.7172], ["Si", 0.1242, 0.474, 0.9002], ["Si", 0.6688, 0.5105, 0.7368], ["N", 0.6896, 0.2445, 0.5269], ["N", 0.1799, 0.451, 0.7449], ["N", 0.2746, 0.4654, 0.5513], ["Si", 0.8363, 0.8181, 0.7212], ["N", 0.2615, 0.653, 0.6207], ["N", 0.7239, 0.4354, 0.5701], ["N", 0.069, 0.0429, 0.8904], ["N", 0.9583, 0.724, 0.8393], ["Si", 0.8628, 0.4607, 0.5847], ["N", 0.3662, 0.1157, 0.7378], ["Si", 0.784, 0.3398, 0.742], ["Si", 0.3452, 0.3216, 0.6617], ["N", 0.7401, 0.0072, 0.5495], ["N", 0.3797, 0.2384, 0.5453], ["Si", 0.1146, 0.7791, 0.5793], ["Si", 0.5249, 0.3628, 0.9128], ["Si", 0.4747, 0.6103, 0.8104], ["N", 0.3856, 0.5976, 0.8506], ["N", 0.0757, 0.7592, 0.4858], ["N", 0.9232, 0.2168, 0.6766], ["N", 0.1948, 0.746, 0.8323], ["N", 0.0392, 0.2493, 0.9267], ["Si", 0.5421, 0.9475, 0.9341], ["N", 0.3899, 0.6478, 0.5497], ["N", 0.5664, 0.1047, 0.7555], ["Si", 0.0048, 0.8495, 0.5143], ["N", 0.7605, 0.5666, 0.8954], ["N", 0.293, 0.8587, 0.6726]]}, "definitions": "The barrier for holes is the channel's valence edge less the insulator's, and that for electrons is the insulator's conduction edge less the channel's. By our own rule, the glass's valence edge passes over one filled level for every 20 anions, which in oxides usually puts it 0.2 to 0.7 eV under the highest, and with nitrogen can put it further. Its conduction edge passes over up to as many empty levels that are spread over fewer than ten atoms.", "run_times": ["r²SCAN and HSE06 on the channel's crystal in our DFT code (8 atoms): 52 s on 16 vCPUs (AMD EPYC).", "melt, quench and vibrations of the glass with PET-MAD, 6 runs (133 atoms): 1,193 to 2,616 s each on 4 vCPUs (AMD EPYC, Intel Xeon).", "r²SCAN relaxation of the glass in our DFT code, 4 runs (133 atoms): 79 to 290 s each on 16 vCPUs (AMD EPYC, Intel Xeon).", "levels of the glass in our DFT code, once with HSE06 and twice with dielectric-dependent PBE0, 4 runs (133 atoms): 159 to 554 s each on 16 vCPUs (AMD EPYC).", "r²SCAN relaxation of the glass in our DFT code, with no result, 2 runs: 426 to 489 s each on 16 vCPUs (AMD EPYC, Intel Xeon).", "melt and quench of the insulator on the channel with PET-MAD, 10 runs (299 atoms): 813 to 1,585 s each on 16 vCPUs (Intel Xeon).", "r²SCAN relaxation of the stack in our DFT code, 10 runs (299 atoms): 333 to 717 s each on 16 vCPUs (AMD EPYC, Intel Xeon)."]}